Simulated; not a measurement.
{"film": "amorphous InGaZnO₄", "defect": "one added H", "method": "Plane-wave PAW DFT in VASP 6.6.1, with the potentials In_d, Ga_d_GW, Zn, O and H, at 450 eV, in a periodic amorphous cell of about 72 metal atoms, made self-consistent at the one k-point (¼, ¼, ¼). Each run begins with a rough one in PBEsol, which in a charged cell gives a BRMIX warning, as it starts from neutral atoms. Every run is a single point at a structure that r²SCAN relaxed in our DFT code, in a cell that a learned potential had quenched. A defect's structure is a minimum from a search about one site. It needn't be the lowest there, nor its charge the stable one. The cell has one defect for about 100 O, and a uniform background cancels any charge. Its O are matched to the perfect film's by the least movement, which also names any vacant site, and a distance from the defect is from the nearest of that site and its H. r²SCAN and LAK are meta-GGAs, and HSE06 is a screened hybrid. A quadrupole coupling, as NMR sees it, is C_Q = eQV_zz/h, where V_zz is the largest principal value in size of the electric field gradient at the nucleus, with the atoms at rest and no spin. η is that tensor's asymmetry, from 0 to 1, and near 1 the sign of C_Q means little. Q is 2.85783 for ²H, −25.58 for ¹⁷O, 772 for ¹¹⁵In, 107 for ⁷¹Ga and 122 for ⁶⁷Zn, in mb (Pyykkö, Mol. Phys. 116, 1328, 2018), the last good to 8%. The cores are frozen, so their polarisation is left out. The atoms described are any H, any hydroxyl's O, the nearest metal to any H on metal and, where electrons are trapped, the nearby metal or pair of metals whose spheres gain most s electrons in r²SCAN. Beside an H, those must also match the metals that hold the electrons in our DFT code. If that leaves no O or no metal, the most changed one is added, which is that within 4 Å whose 1s level the defect moves most, up or down. In, Ga and Zn count as bonded to O within 2.65, 2.35 and 2.5 Å, and to H within 2.45, 2.2 and 2.25, and H to O within 1.3.", "film's_making": "The film is modelled by 8 cubic, periodic and stoichiometric cells of 168 atoms, with no surface and no hydrogen of their own. A learned potential cooled each from a melt, at 10 K/ps from 1,900 to 700 K, at no pressure. r²SCAN relaxed the cells to zero pressure, though a cube keeps a shear stress of about 1 GPa, and aged them: it put a vacancy (neutral, and +2) or a proton at each O, or a hydride beside each metal atom, relaxed, undid that and relaxed again, and kept any form that was over 0.04 eV lower with no O–O or metal–metal bond. A wider search can still find lower ones. A sputtered or ALD film isn't made so, and its structure may differ.", "known_errors": "Against PySCF's r²SCAN with all electrons in 11 small molecules, the gradients at In, Ga and Zn were on average 10 to 12% too small with the usual potentials, and 2 to 4% with semicore ones, which free the next s and p shells. With either they were about 4% too small at O, and 3% too large at H. In four cells of amorphous InGaZnO₄, semicore potentials raised In's by 10%, Ga's by 9% and Zn's by 4%. No value here is corrected for that. In five defects' cells with the usual potentials, a cutoff of 600 eV or four k-points moved an element's in r²SCAN by under 1% on average. No larger cell was tried, and no second code has repeated a film.", "lab_check": "Against seven measured couplings of Zn, Ga and O in crystalline oxides and hydroxides, r²SCAN's median miss was 20%, which misses our bar of 15%, LAK's 20% and HSE06's 18%. r²SCAN's were 20 to 26% too small at three Ga, 43% at the one Zn, and up to 17% too large at three O. With semicore potentials, which we tried afterwards, its median miss was 18%. We found none at In or H, or in a film.", "series": "Quadrupole couplings: added H atoms in amorphous InGaZnO₄", "cell": {"name": "cell 5, site 92", "atoms_with_no_defect": "In24 Ga24 Zn24 O96", "side_Å": 12.84, "film's_density_g/cm³": 5.84}, "charge": "+1", "hydrogen_is": "a hydroxyl", "atoms_within_4_Å_of_the_defect_or_described_below,_by_their_numbers_in_this_cell,_xyz_in_Å": "H 168: 0.00 0.00 0.00; O 136: -0.16 -0.96 0.05; O 143: 0.62 1.60 0.88; Ga 31: -0.10 -1.18 1.96; Zn 65: 2.18 0.37 0.93; O 92: -0.68 1.17 -2.07; Zn 53: 1.38 -1.98 -1.07; In 12: -0.46 2.70 -0.54; In 4: -2.46 0.18 -1.37; O 166: -2.36 1.84 0.13; O 72: 1.51 -0.52 2.55; O 120: -1.53 -0.24 2.62; O 123: 2.84 -1.28 0.07; O 77: 0.40 -1.42 -2.86; Ga 32: 0.38 0.35 -3.34; Zn 70: -2.95 0.61 1.60; O 99: -3.64 -0.62 0.14; O 98: -0.13 -3.06 2.07; O 140: 3.44 1.39 -0.19; In 1: 0.92 3.10 2.23; O 164: -2.16 -3.13 -1.16", "about_this_form": ["The film doesn't go back once this defect is undone, so its changes include a lasting rearrangement."], "nuclei": [{"nucleus": "²H of atom 168", "is": "a hydroxyl's H", "neighbours_(and_how_many_O_each_metal_has)": "nearest O at 0.975 and 1.92 Å; its O has Ga at 1.92 Å (4 O), Zn at 2.16 Å (5 O)", "C_Q_MHz": {"r²SCAN": 0.266, "LAK": 0.266, "HSE06": 0.268}, "η": {"r²SCAN": 0.01, "LAK": 0.01, "HSE06": 0.01}}, {"nucleus": "¹⁷O of atom 136", "is": "a hydroxyl's O", "neighbours_(and_how_many_O_each_metal_has)": "Ga at 1.92 Å (4 O), Zn at 2.16 Å (5 O); H at 0.975 Å", "from_the_defect_Å": 0.97, "in_the_perfect_film": "Ga at 1.83 Å (4 O), Zn at 2.07 Å (5 O), In at 2.25 Å (6 O)", "moved_from_there_Å": 0.41, "in_the_perfect_film_in_r²SCAN": {"C_Q_MHz": 5.83, "η": 0.25}, "C_Q_MHz": {"r²SCAN": -5.38, "LAK": -5.66, "HSE06": -5.44}, "η": {"r²SCAN": 0.64, "LAK": 0.57, "HSE06": 0.67}}, {"nucleus": "⁶⁷Zn of atom 65", "is": "the most changed metal within 4 Å", "neighbours": "O at 1.97, 1.97, 1.97 and 1.99 Å; nearest metal Ga at 2.95 Å", "from_the_defect_Å": 2.4, "in_the_perfect_film": "O at 1.91, 1.95, 2.02 and 2.18 Å; nearest metal Ga at 2.64 Å", "moved_from_there_Å": 0.14, "in_the_perfect_film_in_r²SCAN": {"C_Q_MHz": 42.7, "η": 0.2}, "C_Q_MHz": {"r²SCAN": 43.0, "LAK": 43.6, "HSE06": 43.0}, "η": {"r²SCAN": 0.13, "LAK": 0.12, "HSE06": 0.15}}], "other_atoms_within_4_Å": {"columns": "the atom (and its neighbours), its distance from the defect in Å, C_Q in MHz in the perfect film in r²SCAN, the same here in r²SCAN, LAK and HSE06, and η here in r²SCAN", "rows": ["O 143 (In2Zn, was In2GaZn) 1.92 -2.03 5.07 4.73 5.28 0.41", "Ga 31 (4 O) 2.29 24.9 14.7 15.0 15.3 0.54", "O 92 (In3Ga) 2.47 -2.23 2.25 2.07 2.36 0.46", "Zn 53 (5 O) 2.64 -7.4 15.9 16.2 16.1 0.37", "In 12 (6 O) 2.79 -148 143 141 149 0.92", "In 4 (5 O, was 6 O) 2.83 99 242 240 257 0.63", "O 166 (In2Zn2) 2.99 2.57 1.12 0.98 1.16 0.82", "O 72 (GaZn2, was GaZn3) 3.01 4.48 5.31 5.04 5.48 0.86", "O 120 (InGaZn) 3.05 4.93 5.89 5.47 6.12 0.45", "O 123 (In2Zn2) 3.12 -2.85 3.33 3.21 3.39 0.94", "O 77 (GaZn3) 3.22 -4.02 -3.85 -3.68 -3.98 0.53", "Ga 32 (4 O) 3.38 -15.1 -16.9 -17.0 -17.8 0.94", "Zn 70 (4 O) 3.41 14.7 -14.3 -14.5 -14.9 0.33", "O 99 (InZn3) 3.70 0.94 1.64 1.62 -1.71 0.91", "O 98 (Ga2Zn, was GaZn2) 3.70 5.23 4.54 4.24 4.75 0.90", "O 140 (InGaZn) 3.71 5.81 5.61 5.23 5.83 0.42", "In 1 (5 O) 3.93 319 323 318 344 0.60", "O 164 (InZn3) 3.97 4.08 4.70 4.34 4.91 0.52"]}, "run_times": ["r²SCAN ground state, with core levels and field gradients, in VASP, 2 runs (168 to 169 atoms): 502 to 997 s each on 16 vCPUs (AMD EPYC, Intel Xeon).", "LAK ground state, with core levels and field gradients, in VASP (169 atoms): 2,066 s on 16 vCPUs (Intel Xeon).", "HSE06 ground state, with core levels and field gradients, in VASP (169 atoms): 2,306 s on 16 vCPUs (AMD EPYC)."]}